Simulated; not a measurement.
{"formula": "Cr3NiB6", "space_group": "Amm2", "property": "a calculation that gave no result", "of": {"calculation": "magnetocrystalline anisotropy", "settings": {"functional": "r2SCAN", "self-consistent": false}}, "method": {"name": "magnetocrystalline anisotropy, for the crystal as relaxed in r²SCAN", "program": "dft"}, "notes": ["The remaining notes are on the crystal's structure and ground state.", "r²SCAN puts the magnetic metals Cr, Fe and Co too low in energy beside many of their compounds, so one that has been made can seem unstable, most of all where that element is among its competing phases.", "r²SCAN can give a metal moments that are too large, or that the real one lacks, and can choose the wrong order."], "caution": "The crystal's structure or ground state is in some doubt; see the notes after the results.", "structure": {"cell": {"a": 2.933, "b": 3.071, "c": 17.646}, "sites": [["Cr", "2a", 0, 0, 0], ["Cr", "2a", 0, 0, 0.2768], ["Cr", "2b", 0.5, 0, 0.132], ["Ni", "2b", 0.5, 0, 0.4072], ["B", "2a", 0, 0, 0.5832], ["B", "2a", 0, 0, 0.68], ["B", "2a", 0, 0, 0.8795], ["B", "2b", 0.5, 0, 0.5292], ["B", "2b", 0.5, 0, 0.7292], ["B", "2b", 0.5, 0, 0.8262]], "relaxed_in": "r²SCAN", "starting_structure": "a calculated one from the Materials Project"}, "ground_state": {"method": "r²SCAN", "program": "dft", "energy_above_hull_meV_per_atom": 22, "magnetic_order": "antiferromagnetic", "kind_of_order_is_decided_in_this_method": false}, "notes_on_the_results": {"notes": ["The anisotropy is not settled, since the spins' response to spin–orbit coupling comes out unstable. An unstable response may be the method's fault, or the calculated collinear order may be no minimum.", "The remaining notes are on the crystal's structure and ground state.", "The magnetic order is undecided, since the lowest states are too close to rank with confidence.", "In its magnetic order, a distortion shifts atoms by up to 0.01 Å, which is averaged out in the structure that is given."]}, "run_times": {"this_calculation": ["r²SCAN single point with force-theorem magnetic anisotropy, stopped by an error, 3 runs (20 atoms, 225 k-points, spin-polarised): 2.1 to 3.7 min each on 16 vCPUs (AMD EPYC), summing to 8.1 min."]}}